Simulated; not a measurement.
{"formula": "C9H3Co2FO6", "space_group": "C2/c", "property": "refractive index and optical absorption", "method": {"name": "r²SCAN+rVV10 by independent particles, moved to HSE06's gap, without excitons, local fields, phonons or spin–orbit coupling", "program": "dft", "known_error": "We have no test on magnets, and in our tests on 54 other crystals with direct gaps over 1.2 eV, it missed the refractive index measured below the gap by 3% on average."}, "notes": ["The onsets share the error of HSE06's gap. In our tests on 44 magnetic insulators of 3d metals, HSE06 missed the measured gap, mostly an edge of absorption, by 0.7 eV on average, and was usually too wide.", "Coordinates of k are in the reciprocal axes of the conventional cell.", "The remaining notes are on the crystal's structure and ground state.", "Without a U, the gap in r²SCAN+rVV10 of a compound with moments on an open d shell can be several times too narrow.", "r²SCAN+rVV10 can choose the wrong magnetic order, or give one to a crystal that really has none."], "caution": "Some of these results are doubtful; see the notes after them.", "structure": {"cell": {"a": 10.492, "b": 18.817, "c": 5.024, "beta": 114.93}, "sites": [["Co", "8f", 0.1499, 0.0529, 0.1216], ["H", "4e", 0, 0.5384, 0.25], ["H", "8f", 0.1587, 0.2641, 0.1926], ["C", "4e", 0, 0.596, 0.25], ["C", "4e", 0, 0.7432, 0.25], ["C", "4e", 0, 0.8225, 0.25], ["C", "8f", 0.09, 0.2935, 1], ["C", "8f", 0.0937, 0.3673, 0.9946], ["C", "8f", 0.1968, 0.4098, 0.2409], ["O", "8f", 0.0717, 0.1471, 0.9903], ["O", "8f", 0.222, 0.3958, 0.4999], ["O", "8f", 0.2463, 0.0386, 0.8391], ["F", "4e", 0, 0.0109, 0.25]], "relaxed_in": "r²SCAN+rVV10", "starting_structure": "a measured one from the Crystallography Open Database"}, "values": {"refractive_index_at_long_wavelengths": 1.73, "electronic_permittivity": 3.01, "refractive_index_at_589_nm": 1.76, "refractive_index_at_589_nm_by_polarisation": {"at 13° from a": 1.57, "along b": 1.83, "at 38° from c": 1.87}, "birefringence_at_long_wavelengths": 0.283, "birefringence_at_589_nm": 0.305, "abbe_number": 35, "onset_of_direct_absorption_at_1_per_μm_eV": 4.33, "onset_above_band_gap_eV": 0.07, "onset_of_direct_absorption_at_10_per_μm_eV": 5.26, "direct_absorption_at_589_nm_per_μm": 0, "efficiency_of_an_ideal_solar_cell_0.5_μm_thick_by_direct_absorption_percent": 0.0}, "ground_state": {"method": "r²SCAN+rVV10", "program": "dft", "energy_above_hull_meV_per_atom": 171, "magnetic_order": "antiferromagnetic"}, "notes_on_the_results": {"notes": ["Every transition is moved up by 2.54 eV, which makes the least direct gap 4.30 eV, as in HSE06. The band gap in HSE06 is 4.26 eV, and without phonons nothing is absorbed between the two.", "The transition across r²SCAN+rVV10's least direct gap, at the zone-boundary point k = (0, 1, 0), is forbidden or nearly so: its Kane energy 2|p|²/m is under 0.01 eV. The first transition at that point whose mean Kane energy is 1 eV or more lies 2.75 eV higher.", "The polarisations' onsets lie close together: their spread, from where one reaches 1 per μm to where all do, is 0.06 eV.", "Up to 11 eV, the mean ε₂, smoothed, has peaks of 5.6 at 7.1 eV and 2.2 at 8.4 eV.", "The shift exceeds the gap that it corrects, so the strength of the absorption near the edge is uncertain. Where that absorption is strong, the index is uncertain too, even at long wavelengths. In a magnet one shift for all transitions is crude, and those within an ion's own shell, which colour many such crystals, are missing."]}, "run_times": {"this_property": ["HSE06 single point with band energies (42 atoms, 16 k-points, bands at 5 k-points, spin-polarised): 3.7 min on 16 vCPUs (AMD EPYC).", "r²SCAN+rVV10 single point with independent-particle optics, 2 runs (42 atoms, 96 k-points, spin-polarised): 5.8 min (1 k-point for the optics, 76 empty bands) and 35 min (126 empty bands) on 16 vCPUs (AMD EPYC).", "Together these used 12 vCPU-hours."]}}